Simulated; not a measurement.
{"formula": "YNiSi3", "space_group": "I4mm", "property": "orbital make-up of the electronic states", "method": {"name": "r²SCAN, with Löwdin's projections of the states", "program": "our DFT code", "known_error": "In our tests on 61 crystals, our DFT code and VASP agreed within 0.05 eV on a centre and 1 point on a share nine times in ten, but another choice of orbitals often changes a share by 10 to 60% of itself, and typically moves a centre by 0.1 eV, or by 0.3 for an early metal's d and 0.7 for a metal's p."}, "notes": ["Our DFT code projects the states on free atoms' orbitals, made orthogonal by Löwdin's method, and our own script averages over energy, so counts and shares are approximate.", "A shell's centre is the mean energy of the middle 80% of its filled states, over all its element's atoms, and its marks are the means around their 10% and 90% points. Its count includes its share of the bonds, so a formally empty shell has one too.", "Energies are from the Fermi level, and states are counted down to −12 eV, or −17 for Y 4d and Si 3p. A shell may have gaps between its marks, so its centre is a mean and needn't be a level. Weight in a distant band can pull a mark far out, and the centre too.", "Densities of states are of both spins, and are converged to about 5%, except beside narrow peaks and in dips. Those at the Fermi level are averaged over about 0.1 eV, so beside a steep edge they take in its tail.", "The rest of the states lies in shells that aren't named, such as most elements' outer s, or in no orbital, as between the atoms. Most metals' empty p shells aren't projected on, so their neighbours' counts and shares take in part of that weight.", "The d shell of Y is wide enough to take in part of the neighbours' states, so its weight in the filled states and at the Fermi level can be too high."], "values": {"filled_shells": {"Y 4d": {"electrons_per_atom": 2.3, "centre_eV": -3.78, "lower_mark_eV": -9.2, "upper_mark_eV": -0.9}, "Ni 3d": {"electrons_per_atom": 8.9, "centre_eV": -3.25, "lower_mark_eV": -4.7, "upper_mark_eV": -1.9}, "Si 3p": {"electrons_per_atom": 2.8, "centre_eV": -4.6, "lower_mark_eV": -9.4, "upper_mark_eV": -1.4}}, "states_at_the_fermi_level_per_eV_per_atom": 0.25, "mean_states_per_eV_per_atom_in_ranges_from_the_fermi_level": {"−1.5 to 0 eV": 0.29, "−0.3 to 0 eV": 0.25, "0 to 0.3 eV": 0.24, "0 to 1.5 eV": 0.41}, "shares_at_the_fermi_level_percent": {"Si 3p": 40, "Y 4d": 22, "Ni 3d": 15, "the rest": 23}, "states_at_the_fermi_level_per_eV_per_atom_of_its_element": {"Y 4d": 0.27, "Ni 3d": 0.18, "Si 3p": 0.16}}, "structure": {"cell": {"a": 4.105, "c": 9.313}, "sites": [["Y", "2a", 0, 0, 0], ["Ni", "2a", 0, 0, 0.3499], ["Si", "2a", 0, 0, 0.5904], ["Si", "4b", 0, 0.5, 0.2429]], "relaxed_in": "r²SCAN", "starting_structure": "a calculated one from the Open Quantum Materials Database"}, "ground_state": {"method": "r²SCAN", "program": "our DFT code", "energy_above_hull_meV_per_atom": 98, "magnetic_order": "none"}, "notes_on_the_results": {"notes": ["Within 1.5 eV of the Fermi level the density of states, per eV and atom and averaged over about 0.1 eV, is highest (0.56) at +1.25 eV. Within 1.5 eV of the Fermi level it is lowest (0.24) at +0.15 eV.", "The remaining notes are on the crystal's structure and ground state.", "The crystal lies 98 meV per atom above another structure of this formula, one from the Materials Project in space group Cmmm."]}, "run_times": {"this_property": ["Our DFT code, r²SCAN single point with density of states (5 atoms, 10×10×10 k-mesh, 18×18×18 k-mesh for the density of states): 60 s on 4 vCPUs (Intel Xeon)."]}}